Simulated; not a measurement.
{"formula": "CaAgO2", "space_group": "Cmme", "property": "relaxed structure and formation energy", "method": {"name": "r²SCAN", "program": "dft", "known_error": "On oxides and halides in our tests, it missed measured formation enthalpies by 0.07 eV per atom and volumes by 1% on average. Its competing phases and elements may have used any of our builds. Put on one zero, their energies agreed within 0.13 meV per atom in nine of ten, but about one magnetic run in fifty ended in another state."}, "notes": ["A learned potential took the relaxation's first steps, and DFT finished it. No distortion of lower symmetry was looked for, except any that an order of spins or orbitals brings, so the crystal may be unstable against one.", "The hull is built from a list of measured and predicted phases of these elements, in the same method. Most of those were relaxed by a learned potential and then loosely by DFT, which in a few left the potential's cell as it was.", "In our tests the cohesive energies of 22 transition metals missed by 0.4 eV per atom on average, and a compound carries its elements' errors in proportion.", "The states at the Fermi level are averaged over about 0.1 eV.", "A label such as O1 counts that element's sites, in the structure's order.", "The formation energy is relative to fcc Ag, fcc Ca and O₂ molecules.", "The relaxed crystal is itself among the listed phases, one from the Materials Project."], "caution": "Some of these results are doubtful; see the notes after them.", "structure": {"cell": {"a": 6.842, "b": 9.106, "c": 3.406}, "sites": [["Ag", "4e", 0.25, 0.25, 0], ["Ca", "4d", 0, 0, 0.5], ["O", "4a", 0.25, 0, 0], ["O", "4g", 0, 0.25, 0.3654]], "relaxed_in": "r²SCAN", "before_relaxation": {"source": "a calculated one from the Materials Project", "space_group": "Cmme", "cell": {"a": 6.869, "b": 9.106, "c": 3.415}, "sites": [["Ag", "4e", 0.25, 0.25, 0], ["Ca", "4d", 0, 0, 0.5], ["O", "4a", 0.25, 0, 0], ["O", "4g", 0, 0.25, 0.3591]]}}, "values": {"formation_energy_eV_per_atom": -1.73, "energy_above_hull_meV_per_atom": 6, "cohesive_energy_eV_per_atom": 4.39, "band_gap_eV": 0.0, "states_at_fermi_level_per_eV_per_atom": 0.18, "unenhanced_sommerfeld_coefficient_mJ_per_K2_per_mol_of_atoms": 0.43, "density_g_per_cm3": 5.63, "volume_Å3_per_atom": 13.26, "magnetic_order": "none", "dimensions_of_bonding": 3, "is_polar": false, "nearest_neighbours_Å": {"Ag–O": 2.12, "Ca–O": 2.32}, "neighbours": {"Ag": "6 O (2 at 2.12, 2 at 2.28 and 2 at 2.76 Å) [AgO₆ octahedron, uneven bonds]", "Ca": "6 O (2 at 2.32 and 4 at 2.41 Å) [CaO₆ octahedron, angles 82 to 98°]", "O1": "2 Ag at 2.28 Å and 4 Ca at 2.41 Å", "O2": "4 Ag (2 at 2.12 and 2 at 2.76 Å) and 2 Ca at 2.32 Å"}, "shortest_distances_of_other_pairs_Å": {"Ag–Ca": 3.32, "Ag–Ag": 3.41, "Ca–Ca": 3.41}, "lowest_mixture_of_other_formulas": [{"formula": "CaAg2O4", "space_group": "I4_1/a", "share_of_atoms": 0.438, "formation_energy_eV_per_atom": -1.112, "structure_is_from": "the Materials Project"}, {"formula": "CaO", "space_group": "Fm-3m", "share_of_atoms": 0.333, "formation_energy_eV_per_atom": -3.219, "structure_is_from": "the Materials Project"}, {"formula": "CaAg6O4", "space_group": "Pnna", "share_of_atoms": 0.229, "formation_energy_eV_per_atom": -0.718, "structure_is_by_analogy": true}], "energy_above_that_mixture_meV_per_atom": -6}, "notes_on_the_results": {"notes": ["Through its 6 O, Ag shares edges with 4 Ag and 8 Ca, and corners with 6 Ag (Ag–O–Ag 164 to 180°). Through its 6 O, Ca shares edges with 8 Ag and 4 Ca, and corners with 6 Ca (Ca–O–Ca 157 to 180°).", "The crystal lies 6 meV per atom above another structure of this formula, one built by analogy with a form of SrAgO₂, in space group C2/m. That structure has a formation energy of −1.736 eV per atom and 13.3 Å³ per atom, and is listed with 8 atoms in its primitive cell. On its own mesh of k-points, that structure's gap is 0.1 eV in r²SCAN (a full calculation, which looks between those k-points, may find it up to 1 eV narrower, or closed).", "No lower state came from starting with parallel or opposed spins.", "It has no gap, as the valence and conduction bands overlap, by at least 0.65 eV.", "By the formula's charges, there are holes on its Ag or its anions, which r²SCAN may spread too far. So the real crystal may have moments or a gap, as most other salts with such holes do in our calculations."]}, "run_times": {"relaxation_and_ground_state": ["r²SCAN single point, 11 runs: from 7 s (8 atoms, 96 k-points, spin-polarised) to 28 s (16 atoms, 108 k-points, spin-polarised, light settings) on 4 vCPUs (AMD EPYC), summing to 2.6 min.", "r²SCAN relaxation (8 atoms, 336 k-points, 5 steps): 11 s on 16 vCPUs (AMD EPYC).", "r²SCAN single point with band energies, 2 runs (8 atoms, 384 k-points): 10 s (bands at 312 k-points) and 15 s (bands at 1,111 k-points) on 16 vCPUs (AMD EPYC).", "r²SCAN single point with band energies, 2 runs (8 atoms, 384 k-points): 12 s (bands at 24 k-points) and 17 s (bands at 8 k-points) on 4 vCPUs (AMD EPYC).", "Together these used 22 vCPU-minutes."]}}